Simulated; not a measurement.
{"formula": "ScRh4Ga3", "space_group": "R-3m", "property": "relaxed structure and formation energy", "method": {"name": "r²SCAN", "program": "dft", "known_error": "On alloys and other crystals with few anions or none in our tests, it missed measured formation enthalpies by 0.05 eV per atom and volumes by 1.5% on average. Its competing phases and elements may have used any of our builds. Put on one zero, their energies agreed within 0.13 meV per atom in nine of ten, but about one magnetic run in fifty ended in another state."}, "notes": ["A learned potential took the relaxation's first steps, and DFT finished it. No distortion of lower symmetry was looked for, except any that an order of spins or orbitals brings, so the crystal may be unstable against one.", "The hull is built from a list of measured and predicted phases of these elements, in the same method. Most of those were relaxed by a learned potential and then loosely by DFT, which in a few left the potential's cell as it was.", "In our tests the cohesive energies of 22 transition metals missed by 0.4 eV per atom on average, and a compound carries its elements' errors in proportion.", "The states at the Fermi level are averaged over about 0.1 eV.", "A label such as Rh1 counts that element's sites, in the structure's order.", "The formation energy is relative to hcp Sc (ferromagnetic in r²SCAN, unlike the real metal; the moments lower that metal by about 40 meV per Sc atom), fcc Rh and α-Ga."], "caution": "Some of these results are doubtful; see the notes after them.", "values": {"formation_energy_eV_per_atom": -0.898, "energy_above_hull_meV_per_atom": 0, "cohesive_energy_eV_per_atom": 5.19, "band_gap_eV": 0.0, "states_at_fermi_level_per_eV_per_atom": 0.26, "unenhanced_sommerfeld_coefficient_mJ_per_K2_per_mol_of_atoms": 0.62, "density_g_per_cm3": 9.77, "volume_Å3_per_atom": 14.15, "magnetic_order": "none", "dimensions_of_bonding": 3, "is_polar": false, "nearest_neighbours_Å": {"Rh–Ga": 2.52, "Sc–Rh": 2.68}, "neighbours": {"Sc": "8 Rh (6 at 2.68 and 2 at 2.69 Å) and 6 Ga at 3.02 Å", "Rh1": "7 Ga (1 at 2.60, 3 at 2.62 and 3 at 2.68 Å), 1 Sc at 2.69 Å and 6 Rh (3 at 2.97 and 3 at 3.03 Å)", "Rh2": "5 Ga (1 at 2.52, 3 at 2.60 and 1 at 2.68 Å), 3 Sc at 2.68 Å and 3 Rh at 3.03 Å", "Ga1": "8 Rh (2 at 2.52 and 6 at 2.62 Å) [cube]", "Ga2": "8 Rh (4 at 2.60 and 4 at 2.68 Å) and 3 Sc at 3.02 Å"}, "shortest_distances_of_other_pairs_Å": {"Ga–Ga": 3.07}, "lowest_mixture_of_other_formulas": [{"formula": "ScRh3Ga2", "space_group": "P-3m1", "share_of_atoms": 0.5, "formation_energy_eV_per_atom": -0.941, "structure_is_by_analogy": true}, {"formula": "ScRh6Ga5", "space_group": "Cmmm", "share_of_atoms": 0.5, "formation_energy_eV_per_atom": -0.844, "structure_is_from": "Alexandria"}], "energy_above_that_mixture_meV_per_atom": -5}, "structure": {"cell": {"a": 4.322, "c": 20.991}, "sites": [["Sc", "3a", 0, 0, 0], ["Rh", "6c", 0, 0, 0.1284], ["Rh", "6c", 0, 0, 0.3798], ["Ga", "3b", 0, 0, 0.5], ["Ga", "6c", 0, 0, 0.2521]], "relaxed_in": "r²SCAN", "before_relaxation": {"source": "a guess, made by putting other elements into another crystal's structure, and relaxing or resizing it with learned potentials", "space_group": "R-3m", "cell": {"a": 4.326, "c": 21.067}, "sites": [["Sc", "3a", 0, 0, 0], ["Rh", "6c", 0, 0, 0.1284], ["Rh", "6c", 0, 0, 0.3796], ["Ga", "3b", 0, 0, 0.5], ["Ga", "6c", 0, 0, 0.2525]]}}, "notes_on_the_results": {"notes": ["Learned potentials relaxed some other structures of this formula and put them higher, and DFT didn't calculate them, so one may still be lower. The nearest is in space group Pmmm, and is estimated to lie about 35 meV per atom higher.", "The relaxed crystal is itself among the listed phases, one built by analogy with a form of HoRh₄Ga₃.", "No lower state came from starting with parallel spins.", "Its electrons could fill whole bands, but these overlap the next by at least 1.77 eV."]}, "run_times": {"relaxation_and_ground_state": ["The learned potential PET-MAD, first guess at the structure, which DFT may not use (8 atoms): 15 s on 4 vCPUs (AMD EPYC).", "r²SCAN single point, 5 runs (8 atoms): from 6 s (256 k-points, light settings) to 13 s (864 k-points) on 4 vCPUs (AMD EPYC), summing to 46 s.", "r²SCAN relaxation (8 atoms, 392 k-points, 5 steps): 6 s on 16 vCPUs (AMD EPYC).", "r²SCAN single point with band energies (8 atoms, 500 k-points, bands at 213 k-points): 7 s on 16 vCPUs (AMD EPYC).", "Together these used 7.5 vCPU-minutes."]}}